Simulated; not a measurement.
{"formula": "MnRh2Pt", "space_group": "P4/mmm", "property": "orbital make-up of the electronic states", "method": {"name": "r²SCAN, with Löwdin's projections of the states", "program": "our DFT code", "known_error": "In our tests on 61 crystals, our DFT code and VASP agreed within 0.05 eV on a centre and 1 point on a share nine times in ten, but another choice of orbitals often changes a share by 10 to 60% of itself, and typically moves a centre by 0.1 eV, or by 0.3 for an early metal's d and 0.7 for a metal's p."}, "notes": ["Our DFT code projects the states on free atoms' orbitals, made orthogonal by Löwdin's method, and our own script averages over energy, so counts and shares are approximate.", "A shell's centre is the mean energy of the middle 80% of its filled states, over all its element's atoms, and its marks are the means around their 10% and 90% points. Its count includes its share of the bonds, so a formally empty shell has one too.", "Energies are from the Fermi level, and states are counted down to −12 eV. A shell may have gaps between its marks, so its centre is a mean and needn't be a level. Weight in a distant band can pull a mark far out, and the centre too.", "Densities of states are of both spins, and are converged to about 5%, except beside narrow peaks and in dips. Those at the Fermi level are averaged over about 0.1 eV, so beside a steep edge they take in its tail.", "The rest of the states lies in shells that aren't named, such as most elements' outer s, or in no orbital, as between the atoms. Most metals' empty p shells aren't projected on, so their neighbours' counts and shares take in part of that weight.", "These states are calculated without spin–orbit coupling, which would split Pt 5d.", "The remaining notes are on the crystal's structure and ground state.", "r²SCAN can give a metal moments that are too large, or that the real one lacks, and can choose the wrong order."], "values": {"filled_shells": {"Mn 3d": {"electrons_per_atom": 5.5, "centre_eV": -2.82, "lower_mark_eV": -5.1, "upper_mark_eV": -0.8}, "Rh 4d": {"electrons_per_atom": 8.3, "centre_eV": -2.65, "lower_mark_eV": -5.3, "upper_mark_eV": -0.6}, "Pt 5d": {"electrons_per_atom": 8.9, "centre_eV": -3.8, "lower_mark_eV": -5.6, "upper_mark_eV": -1.1}}, "states_at_the_fermi_level_per_eV_per_atom": 0.69, "mean_states_per_eV_per_atom_in_ranges_from_the_fermi_level": {"−1.5 to 0 eV": 1.37, "−0.3 to 0 eV": 0.88, "0 to 0.3 eV": 0.7, "0 to 1.5 eV": 0.64}, "shares_at_the_fermi_level_percent": {"Rh 4d": 61, "Pt 5d": 16, "Mn 3d": 11, "the rest": 13}, "states_at_the_fermi_level_per_eV_per_atom_of_its_element": {"Mn 3d": 0.3, "Rh 4d": 0.85, "Pt 5d": 0.43}}, "structure": {"cell": {"a": 3.845, "c": 3.825}, "sites": [["Mn", "1a", 0, 0, 0], ["Rh", "2e", 0, 0.5, 0.5], ["Pt", "1c", 0.5, 0.5, 0]], "relaxed_in": "r²SCAN", "starting_structure": "a calculated one from the Open Quantum Materials Database"}, "ground_state": {"method": "r²SCAN", "program": "our DFT code", "energy_above_hull_meV_per_atom": 34, "magnetic_order": "antiferromagnetic"}, "notes_on_the_results": {"notes": ["Within 1.5 eV of the Fermi level the density of states, per eV and atom and averaged over about 0.1 eV, is highest (1.80) at −1.30 eV. Within 1.5 eV of the Fermi level it is lowest (0.16) at +1.45 eV."]}, "run_times": {"this_property": ["Our DFT code, r²SCAN single point with density of states (8 atoms, 405 k-points, 2,601-point k-mesh for the density of states, spin-polarised): 29 s on 16 vCPUs (AMD EPYC)."]}}